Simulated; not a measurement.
{"formula": "NaTi8O13", "space_group": "P1", "property": "band gap and magnetic moments under pressure", "method": {"name": "r²SCAN+U (U = 1.4 eV on Ti), from cells of slightly less and more volume with the shape and atoms relaxed, at 0 K", "program": "dft", "known_error": "In our tests of r²SCAN on nine mostly stiff crystals without moments, the gap's dE/d ln V was on average 1.0 eV from the measured one and its dE/dP 7 meV per GPa, though a soft crystal's error per GPa can be many times that, and those tests say nothing of a magnet's slopes."}, "notes": ["The remaining notes are on the crystal's structure and ground state.", "r²SCAN+U can choose the wrong magnetic order, or give one to a crystal that really has none.", "A U can give moments to a compound with one d electron that really has none, as it does the metal SrVO₃, and VO₂, whose ions really pair.", "With a U, an order of the d orbitals can distort a crystal far more than it really does."], "caution": "Some of these results are doubtful; see the notes after them.", "structure": {"cell": {"a": 6.502, "b": 6.518, "c": 6.606, "alpha": 74.38, "beta": 74.8, "gamma": 75.14}, "sites": [["Na", "1a", 0, 0, 0], ["Ti", "1a", 0.2569, 0.4062, 0.5875], ["Ti", "1a", 0.322, 0.2176, 0.1708], ["Ti", "1a", 0.452, 0.8091, 0.5172], ["Ti", "1a", 0.5265, 0.6293, 0.1263], ["Ti", "1a", 0.6407, 0.348, 0.7806], ["Ti", "1a", 0.7279, 0.1621, 0.405], ["Ti", "1a", 0.862, 0.7533, 0.7167], ["Ti", "1a", 0.9129, 0.5435, 0.3129], ["O", "1a", 0.0118, 0.2222, 0.2719], ["O", "1a", 0.1798, 0.7167, 0.628], ["O", "1a", 0.237, 0.5143, 0.2531], ["O", "1a", 0.3227, 0.2879, 0.8847], ["O", "1a", 0.4003, 0.1329, 0.4943], ["O", "1a", 0.4043, 0.9082, 0.2034], ["O", "1a", 0.5555, 0.6731, 0.8073], ["O", "1a", 0.5822, 0.4869, 0.4549], ["O", "1a", 0.6233, 0.2917, 0.1038], ["O", "1a", 0.7711, 0.069, 0.7204], ["O", "1a", 0.7762, 0.8409, 0.4141], ["O", "1a", 0.8447, 0.673, 0.0411], ["O", "1a", 0.9404, 0.4415, 0.6398]], "relaxed_in": "r²SCAN+U (U = 1.4 eV on Ti)", "starting_structure": "a calculated one from the Materials Project"}, "values": {"gap_slope_with_pressure_meV_per_GPa": -28.8, "gap_slope_with_log_volume_eV": 4.12, "least_direct_gap_slope_with_log_volume_eV": 4.06, "log_moment_slope_with_log_volume": 0.84, "hydrostatic_bulk_modulus_GPa": 143}, "ground_state": {"method": "r²SCAN+U", "program": "dft", "energy_above_hull_meV_per_atom": 39, "band_gap_eV": 0.9, "magnetic_order": "antiferromagnetic"}, "notes_on_the_results": {"notes": ["With 2% less and more volume (steps of 0.02 in ln V), and the shape and atoms relaxed, in the same magnetic order, the pressure changes by +2.95 and −2.78 GPa, which is a bulk modulus of 143 GPa. Each 1% of volume changes a by 0.35%, b by 0.30% and c by 0.34%, and the angles too.", "The r²SCAN+U gap changes by −85 meV when squeezed and by +80 meV when stretched, so dE/d ln V is 4.12 eV and dE/dP is −28.8 meV per GPa.", "The least direct gap changes by −84 meV when squeezed and by +79 meV when stretched, so its dE/d ln V is 4.06 eV and its dE/dP is −28.4 meV per GPa.", "The integral of the spin density's size, which is 0.30 μB per atom, changes by −1.82% when squeezed and by +1.54% when stretched, so d ln m/d ln V is 0.84.", "Its elastic constants didn't settle whether the structure is mechanically stable, and these results are for it with its symmetry kept.", "The remaining notes are on the crystal's structure and ground state.", "The crystal's relaxation began in space group R-3 with 22 atoms in the primitive cell, and didn't keep that symmetry.", "Against the structure on which the magnetic orders were first compared, the lowest one's relaxation strains the crystal by up to 1.8% and shifts atoms by up to 0.56 Å."]}, "run_times": {"this_property": ["r²SCAN+U relaxation in a fixed cell, 9 runs (44 atoms, 90 k-points, spin-polarised): from 3.7 min (5 steps) to 8.8 min (9 steps) on 16 vCPUs (AMD EPYC), summing to 61 min.", "r²SCAN+U single point with band energies, 3 runs (44 atoms, 90 k-points, bands at 49 k-points, spin-polarised): 2.3 to 3.3 min each on 16 vCPUs (AMD EPYC), summing to 8.8 min.", "Together these used 19 vCPU-hours."]}}